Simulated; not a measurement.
{"formula": "K2SrNpCl8", "space_group": "P2/m", "property": "relaxed structure and formation energy", "method": {"name": "r²SCAN+rVV10", "program": "dft", "known_error": "On compounds of Pa to Cm in our tests, with or without rVV10, it missed over 50 measured formation enthalpies by 0.07 to 0.08 eV per atom and 147 volumes by 2.2% on average."}, "notes": ["A learned potential took the relaxation's first steps, and DFT finished it. No distortion of lower symmetry was looked for, except any that an order of spins or orbitals brings, so the crystal may be unstable against one.", "The values with spin–orbit coupling rest on a further run, with no atom moved and the spins started along c. All the others leave it out. With Pa to Cm we haven't tested the coupling's effect on the formation energy against measurement, and it can differ much between functionals and between programs.", "The hull is built from a list of measured and predicted phases of these elements, in the same method. Most of those were relaxed by a learned potential and then loosely by DFT, which in a few left the potential's cell as it was.", "In our tests the cohesive energies of Th to Cm missed by up to 1 eV per atom.", "A label such as Cl1 counts that element's sites, in the structure's order.", "Our list of phases has no other structure of this formula, so none was compared.", "A partly filled 5f shell has several states in r²SCAN, and a calculation can end in one that is up to 0.1 eV per atom above the lowest, with another gap and another ranking of the magnetic orders.", "The moments on neptunium are the spins alone, without the orbital moment, which opposes the spin and is usually as large or larger. The real moments on neptunium, and their order, may be quite different, or they may vanish.", "Neptunium has no stable isotope, so this crystal is radioactive.", "r²SCAN+rVV10 can choose the wrong magnetic order, or give one to a crystal that really has none."], "caution": "Some of these results are doubtful; see the notes after them.", "structure": {"cell": {"a": 7.267, "b": 9.686, "c": 4.802, "beta": 91.48}, "sites": [["K", "2i", 0, 0.2465, 0], ["Sr", "1g", 0.5, 0, 0.5], ["Np", "1h", 0.5, 0.5, 0.5], ["Cl", "2m", 0.2623, 0, -0.0041], ["Cl", "2n", 0.2888, 0.5, 0.0063], ["Cl", "4o", 0.2769, 0.2782, 0.5096]], "relaxed_in": "r²SCAN+rVV10", "before_relaxation": {"source": "a calculated one from the Alexandria database", "space_group": "P2/m", "cell": {"a": 6.938, "b": 8.896, "c": 7.071, "beta": 92.54}, "sites": [["K", "2i", 0, 0.2459, 0], ["Sr", "1g", 0.5, 0, 0.5], ["Np", "1h", 0.5, 0.5, 0.5], ["Cl", "2m", 0.2335, 0, 0.1937], ["Cl", "2n", 0.2632, 0.5, 0.2055], ["Cl", "4o", 0.3011, 0.2804, 0.6505]]}}, "values": {"formation_energy_eV_per_atom": -2.399, "energy_above_hull_meV_per_atom": 64, "cohesive_energy_eV_per_atom": 4.0, "band_gap_eV": 1.13, "gap_is_direct": true, "least_direct_gap_eV": 1.13, "density_g_per_cm3": 3.37, "volume_Å3_per_atom": 28.16, "magnetic_order": "ferromagnetic", "kind_of_order_is_decided_in_this_method": false, "net_moment_μB_per_formula_unit": 3.0, "formation_energy_with_spin_orbit_eV_per_atom": -2.394, "band_gap_with_spin_orbit_eV": 1.03, "dimensions_of_bonding": 3, "is_polar": false, "nearest_neighbours_Å": {"Np–Cl": 2.69, "Sr–Cl": 2.94, "K–Cl": 3.06}, "neighbours": {"K": "8 Cl at 3.06 to 3.23 Å [KCl₈ cube]", "Sr": "8 Cl (2 at 2.94, 2 at 2.98 and 4 at 3.15 Å) [SrCl₈ cube]", "Np": "8 Cl (4 at 2.69, 2 at 2.79 and 2 at 2.91 Å) [NpCl₈ cube]", "Cl1": "2 Sr at 2.94 and 2.98 Å and 2 K at 3.06 Å", "Cl2": "2 Np at 2.79 and 2.91 Å (115° apart) and 2 K at 3.23 Å", "Cl3": "1 Np at 2.69 Å, 2 K at 3.14 and 3.15 Å and 1 Sr at 3.15 Å"}, "lowest_mixture_of_other_formulas": [{"formula": "K2NpCl6", "space_group": "P2_1/c", "share_of_atoms": 0.75, "formation_energy_eV_per_atom": -2.307, "structure_is_from": "Alexandria"}, {"formula": "SrCl2", "space_group": "Pnma", "share_of_atoms": 0.25, "formation_energy_eV_per_atom": -2.932, "structure_is_by_analogy": true}], "energy_above_that_mixture_meV_per_atom": 64}, "notes_on_the_results": {"notes": ["The crystal's relaxation moved far from the starting structure.", "Through its 8 Cl, Sr shares edges with 2 Sr and 2 Np. Through its 8 Cl, Np shares edges with 2 Sr and 2 Np. That count leaves out K.", "The formation energy is relative to bcc K, fcc Sr (ferromagnetic in r²SCAN+rVV10, unlike the real metal; the moments lower that metal by about 8 meV per Sr atom), α-Np and Cl₂ molecules.", "The SrCl₂ in the mixture lies 9 meV per atom below a measured form, which is in space group Fm-3m (COD 1541509).", "The magnetic order is undecided, since the lowest states are too close to rank with confidence.", "The band gap is direct, at the zone-boundary point k = (0, 0, 0.5). Both edges of the gap belong to the majority spin. r²SCAN puts the filled 5f levels of neptunium too high and the empty ones too low, so the real gap may be much wider than r²SCAN's, as it was by 1.5 to 2 eV in our tests of three dioxides. Here k is in the reciprocal axes of the conventional cell."]}, "run_times": {"relaxation_and_ground_state": ["The learned potential PET-OMat, first guess at the structure, which DFT may not use (12 atoms): 13 s on 4 vCPUs (AMD EPYC).", "r²SCAN+rVV10 single point, 9 runs: from 68 s (12 atoms, 24 k-points, spin-polarised, light settings) to 2.5 min (24 atoms, 8 k-points, spin-polarised, light settings) on 4 vCPUs (Intel Xeon), summing to 16 min.", "r²SCAN+rVV10 single point, 13 runs (spin-polarised): from 27 s (12 atoms, 54 k-points, light settings) to 2.3 min (24 atoms, 60 k-points) on 16 vCPUs (Intel Xeon), summing to 12 min.", "r²SCAN+rVV10 relaxation, unconverged (12 atoms, 24 k-points, spin-polarised, 30 steps): 16 min on 16 vCPUs (Intel Xeon).", "r²SCAN+rVV10 relaxation (12 atoms, 36 k-points, spin-polarised, 6 steps): 3.1 min on 16 vCPUs (Intel Xeon).", "r²SCAN+rVV10 single point with band energies, 2 runs (12 atoms, 120 k-points, spin-polarised): 80 s (bands at 5 k-points) and 84 s (bands at 77 k-points) on 16 vCPUs (Intel Xeon).", "r²SCAN+rVV10 single point with band energies (12 atoms, 16 k-points, bands at 12 k-points, spin-polarised): 2.1 min on 4 vCPUs (Intel Xeon).", "r²SCAN+rVV10+SOC single point with band energies (12 atoms, 16 k-points, bands at 12 k-points): 2.6 min on 16 vCPUs (Intel Xeon).", "Together these used 11 vCPU-hours."]}}